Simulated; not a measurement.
{"formula": "Sr2MgReO6", "space_group": "I4/m", "property": "surface energy and work function", "of": {"face": "(1 0 1)", "termination": "half a plane of Mg, with O at 1.05 Å beneath it as cut"}, "method": {"name": "r²SCAN on a slab", "program": "dft", "known_error": "In our r²SCAN tests on four faces of Fe and Ni, work functions were 0.25 to 1.0 eV too low, and Fe's mean surface energy matched measurement; other magnets' are untested."}, "notes": ["The slab was started in the crystal's magnetic order, and no other was tried at the face.", "The surface stress is rough: in our test on one face of a metal, it went from 0.8 to 1.9 N/m with the mesh and the thickness.", "The moments are sizes, for each element's outermost atoms, however deep those lie. Each is within a sphere whose radius is about 0.4 of its atom's shortest bond, so a change in that bond at the face changes the value by that alone.", "The cut leaves half of one plane on each side, and a face that ends in a whole plane can have very different values.", "The cut breaks 22.3 Sr–O (2.64 to 2.96 Å) and 11.2 Mg–O (2.04 to 2.05 Å) bonds per nm², for the two new faces together.", "The slab is bare and stoichiometric. A learned potential (PET-OMat) chose its cut and starting positions, from which r²SCAN relaxed it. A reconstruction may have been missed, and no other thickness was tried.", "The values leave out spin–orbit coupling.", "The remaining notes are on the crystal's structure and ground state.", "Without a U, r²SCAN can turn an insulating oxide or halide with moments into a metal.", "The magnetic orders were compared without spin–orbit coupling, which is strong on Re, and can change which is lowest.", "r²SCAN can give a metal moments that are too large, or that the real one lacks, and can choose the wrong order."], "caution": "The crystal's structure or ground state is in some doubt; see the notes after the results.", "values": {"surface_energy_J_per_m2": 1.28, "work_function_eV": 2.19, "tensile_surface_stress_averaged_over_directions_N_per_m": -1.4, "outer_atoms_move_out_from_slab_middle_A": {"Mg": -0.41}, "moment_within_spheres_of_topmost_atoms_μB": {"Re": 0.37}, "their_moment_within_spheres_in_the_crystal_μB": {"Re": 0.47}}, "structure": {"cell": {"a": 5.555, "c": 7.934}, "sites": [["Sr", "4d", 0, 0.5, 0.25], ["Mg", "2a", 0, 0, 0], ["Re", "2b", 0, 0, 0.5], ["O", "4e", 0, 0, 0.2583], ["O", "8h", 0.2299, 0.2874, 0]], "relaxed_in": "r²SCAN", "starting_structure": "a calculated one from the Materials Project", "slab": {"atoms": 60, "thickness_A": 13.7, "surface_cell": {"a": 5.58, "b": 9.64, "gamma": 90.3}}}, "ground_state": {"method": "r²SCAN", "program": "dft", "energy_above_hull_meV_per_atom": 0, "magnetic_order": "ferromagnetic"}, "notes_on_the_results": {"notes": ["Another cut of this face gives 1.35 J/m², as the mean of its two sides.", "The remaining notes are on the crystal's structure and ground state.", "The Re ions lie on a symmetry axis and, by a rough count from the net moment, may have their d level partly filled. Uniform strains that split it led to no clearly lower state, but no run started from a Jahn–Teller distortion that alternates from ion to ion. So r²SCAN could have missed a gap that needs such a distortion, or an order of the orbitals or charges."]}, "run_times": {"this_property": ["The learned potential PET-OMat, first guess at the structure, which DFT may not use (10 atoms): 8 s on 4 vCPUs (Intel Xeon).", "The learned potential PET-OMat, screening and relaxations of candidate slabs, 3 runs (at most 96 atoms): from 57 s (1 face) to 4.2 min (12 faces) on 16 vCPUs (AMD EPYC), summing to 8.6 min.", "r²SCAN relaxation in a fixed cell, 5 runs (spin-polarised, cell with vacuum): from 59 s (30 atoms, 49 k-points, 7 steps) to 4.0 min (60 atoms, 28 k-points, 10 steps) on 16 vCPUs (AMD EPYC), summing to 9.7 min.", "r²SCAN single point, 9 runs (spin-polarised): from 52 s (30 atoms, 100 k-points, cell with vacuum) to 5.2 min (60 atoms, 60 k-points, cell with vacuum) on 16 vCPUs (AMD EPYC), summing to 17 min.", "Together these used 9.5 vCPU-hours.", "These runs were for 5 cuts of its faces together."]}}